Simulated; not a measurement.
{"formula": "Sr3FeGe2O9", "space_group": "P-3m1", "property": "plasma frequency and Fermi velocity", "method": {"name": "r²SCAN+U (U = 2.5 eV on Fe)", "program": "The DFT code and BoltzTraP2 26.3.1", "known_error": "In our tests on 28 metals, its plasma frequencies missed the measured ones by 13% in the median and were mostly too high, most of all in the magnets Fe and FeSn, at 1.7 and 2.6 times the measured."}, "notes": ["BoltzTraP2 interpolated the bands from 394 irreducible k-points. The sums over the Fermi surface are at 300 K, without spin–orbit coupling. The plasma frequency is Drude's, unscreened. All electrons are taken to have one mean free path λ, which isn't calculated. Correlations that make electrons heavier are left out.", "These figures depend on the U, and this method can leave a real Mott insulator metallic.", "These are the figures of the magnetic order that is given, and can change much with that order.", "The remaining notes are on the crystal's structure and ground state.", "r²SCAN+U can choose the wrong magnetic order, or give one to a crystal that really has none."], "caution": "The crystal's structure or ground state is in some doubt; see the notes after the results.", "structure": {"cell": {"a": 5.41, "c": 6.653}, "sites": [["Sr", "1a", 0, 0, 0], ["Sr", "2d", "1/3", "2/3", 0.3365], ["Fe", "1b", 0, 0, 0.5], ["Ge", "2d", "1/3", "2/3", 0.8369], ["O", "3e", 0.5, 0, 0], ["O", "6i", 0.1699, 0.8301, 0.6697]], "relaxed_in": "r²SCAN+U (U = 2.5 eV on Fe)", "starting_structure": "a calculated one from the Alexandria database"}, "values": {"plasma_frequency_eV": 1.5, "rms_fermi_velocity_1e5_m_per_s": 2.3, "resistivity_times_mean_free_path_1e-16_ohm_m2": 58.5, "lowest_plasma_frequency_eV": 0.97, "highest_plasma_frequency_eV": 1.71, "resistivity_times_mean_free_path_along_best_axis_1e-16_ohm_m2": 48.0, "resistivity_times_mean_free_path_along_worst_axis_1e-16_ohm_m2": 104, "spin_polarisation_of_current_percent": 73}, "ground_state": {"method": "r²SCAN+U", "program": "dft", "energy_above_hull_meV_per_atom": 73, "magnetic_order": "ferromagnetic"}, "notes_on_the_results": {"notes": ["The plasma frequency is 1.71 eV in the ab plane and 0.97 along c, with a root mean square of 1.50.", "The resistivity times λ is 48.0 × 10⁻¹⁶ Ω m² in the ab plane and 104 along c, with a harmonic mean of 58.5.", "The mean plasma frequency is 1.40 eV for the majority spin and 0.55 eV for the minority spin, which add in squares. In these sums the two spins have 0.09 and 0.10 states per eV and atom, with root-mean-square velocities of 3.09 and 1.16 × 10⁵ m/s. With one relaxation time, the current's spin polarisation is 73%, in favour of the majority spin.", "The remaining notes are on the crystal's structure and ground state.", "The ground state's Fermi level lies about 0.4 eV below a gap of about 1.7 eV, with 1 hole between them for every 15 atoms.", "The crystal comes out as a metal with its U, which suits insulators: a U favours moments, and an order of charges or orbitals that would open a gap can be missed."]}, "run_times": {"this_property": ["r²SCAN+U single point with band energies, 5 runs (15 atoms, 486 k-points, spin-polarised): from 15 s (bands at 60 k-points) to 32 s (bands at 320 k-points) on 16 vCPUs (AMD EPYC), summing to 2.1 min.", "BoltzTraP2, band interpolation and Boltzmann transport, 3 runs (15 atoms, 10 bands): from 3 s (60 irreducible k-points) to 5 s (394 irreducible k-points) on 4 vCPUs (AMD EPYC), summing to 11 s.", "Together these used 35 vCPU-minutes."]}}